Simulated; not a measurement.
{"material": "amorphous Al₂O₃", "defect": "Li in place of Al", "method": "These results are calculated by density functional theory, in the hybrid HSE06 unless a key names another functional. The film is modelled by 6 periodic cells, with no surface, which were chosen from 8 for a low energy and a wide gap. First the learned potential PET-MAD-S 1.6 quenched them from the melt at about 60 K/ps, with springs to keep hot anions from pairing. r²SCAN then aged each by keeping whichever of over 100 local disturbances lowered it, and r²SCAN+rVV10 relaxed it to zero stress. Plain r²SCAN then relaxed its atoms once more. Each site is a random Al atom of a cell. The film only relaxes about the defect, and isn't melted or annealed with it, so an impurity that was there during growth may be bonded otherwise. Our plane-wave PAW DFT code relaxed each charge at fixed volume and spin, first in r²SCAN (500 eV) from distorted starts and from the neighbouring charges' structures, and then in HSE06 (450 eV) from the best of those, at the k-point (¼, ¼, ¼), with Γ too for the band edges. Spin–orbit coupling and zero-point motion are left out. Charged cells have Kumagai and Oba's correction, and vertical levels that of Gake et al., both in our own code, with the film's dielectric constants from perturbation theory in r²SCAN, at Γ in one to three of its cells.", "known_error": "In our tests, mostly on vacancies, H and main-group guests in oxides and nitrides, a site's thermodynamic level in HSE06 moved by 0.05 eV in VASP at the same structures (root mean square), by 0.2 in a cell four times as large, and by 0.2 with 60% more starts, which moved a mean of six sites by 0.1. Most hardly moved, and a few by 1 eV or more. Those starts moved HSE06's vertical levels by 0.4 eV, and formation energies in both HSE06 and r²SCAN by 0.2, apart from two sites in Si₃N₄. Where we compared them, HSE06's gaps of such cells lay from about 1.5 eV under measured ones (SiO₂ and AlN) to about 1 over (Nb₂O₅), so whether a level near an edge is in a real film's gap isn't settled.", "check_against_measurements": "In HSE06, eleven vertical levels in amorphous oxides were 0.9 eV from measured absorption, photoemission and detrapping energies (root mean square), which misses our bar of 0.6, though an absorption also has the attraction that these leave out. The error in a change was 1.2 eV, against 2.1 for predicting none. HSE06's thermodynamic levels in two silicate glasses failed against redox potentials in melts: under 80% of pairs were in order, and changes were worse than predicting none. A melt compensates each charge and these cells don't, and the errors follow the defect's charge, by about 1 eV for each unit.", "definitions": "A level is the Fermi level at which two relaxed charges are equal in energy, whatever barrier lies between them. A vertical level keeps the atoms of its first charge, and has no attraction between electron and hole. Each method's edges are its own highest filled and lowest empty levels of the same cell with nothing added. They can be tail states, and they and the film's own traps can lie on the miscoordinated atoms that a fast quench leaves. U is the level at which a charge gains an electron less that at which it loses one. It is given only at sites where every carrier is on or beside the defect, and the spin on the Li changes in both steps with no bond between anions made or broken, so its mean needn't be the difference of the mean levels. A carrier counts as spread if under about half of it lies in a sphere of 15 atoms' volume. So small a cell can't hold a shallow, hydrogen-like state. A state with no unpaired electron is spin-restricted. Each method has its own state of each charge, which is the lowest that it found, except that one with a spread carrier has to be 0.7 eV lower to count, and one with a carrier trapped elsewhere 0.5 eV. Charges that weren't tried can be lower, as the film itself can trap further carriers. A bond is any contact within 0.45 Å of the covalent radii's sum that no third atom bridges at over 80°. Formation energies have the Fermi level at the method's own valence edge, and exchange atoms with bcc Li and fcc Al. They leave out what the glass itself gained, where undoing the defect shows a gain. If the Li held all the change, its formal valence would be the charge plus 3. An atom's spin or share is that in its Voronoi cell.", "charges_tried": ["0", "−1", "−2"], "site": "6 of 6", "place_angstrom": [4.69, 3.72, 5.64], "bonds_of_the_Al_that_was_there_in_r2scan": "O at 1.73, O at 1.74, O at 1.75, O at 1.80 Å", "the_host_cells_atoms_by_number_of_bonds_in_r2scan": {"Al": {"4": 23, "5": 18, "6": 3}, "O": {"2": 2, "3": 60, "4": 4}}, "structure_before_relaxing_made_from_the_r2scan_host": {"lattice_angstrom": [[10.379, -0.126, -0.168], [-0.122, 10.994, 0.298], [-0.164, 0.294, 10.325]], "positions_angstrom": {"Al1": [9.37, 5.5, 9.98], "Al2": [4.65, 4.14, 8.92], "Al3": [6.24, 9.67, 0.53], "Al4": [5.31, 1.0, 8.33], "Al5": [2.15, 4.43, 6.67], "Al6": [9.16, 10.41, 7.39], "Al7": [10.15, 7.38, 1.06], "Al8": [6.72, 7.25, 6.27], "Al9": [5.57, 5.66, 3.26], "Al10": [0.75, 8.6, 6.04], "Al11": [1.83, 10.7, 7.97], "Al12": [3.55, 9.36, 9.43], "Al13": [1.16, 7.33, 8.89], "Al14": [2.05, 1.73, 5.33], "Al15": [7.47, 1.43, 6.8], "Al16": [10.28, 11.08, 3.56], "Al17": [8.65, 8.2, 3.78], "Al18": [3.04, 5.98, 4.01], "Al19": [3.95, 3.55, 1.84], "Al20": [4.0, 6.62, 7.93], "Al21": [2.92, 0.42, 2.65], "Al22": [7.67, 2.97, 0.29], "Al23": [0.22, 1.63, 0.87], "Al24": [8.01, 4.48, 5.14], "Al25": [8.55, 0.62, 9.44], "Al26": [1.61, 8.7, 3.57], "Al27": [1.1, 4.72, 2.21], "Al28": [7.91, 8.29, 9.04], "Al29": [9.87, 2.8, 3.22], "Al30": [7.86, 5.78, 2.03], "Al31": [0.35, 6.05, 4.68], "Al32": [4.38, 8.55, 2.34], "Al33": [7.7, 0.39, 2.15], "Al34": [0.78, 10.07, 10.88], "Al35": [10.03, 5.36, 7.37], "Al36": [6.99, 10.04, 4.84], "Al37": [2.98, 2.4, 10.17], "Al38": [3.97, 9.02, 6.15], "Al39": [5.11, 0.81, 4.88], "Al40": [5.52, 6.89, 0.17], "Al41": [7.06, 4.31, 7.69], "Al42": [6.58, 2.65, 3.2], "Al43": [0.52, 2.28, 8.1], "O44": [4.55, 5.19, 4.71], "O45": [7.18, 8.22, 4.81], "O46": [6.41, 8.48, 9.95], "O47": [0.77, 9.97, 4.61], "O48": [6.97, 5.53, 6.29], "O49": [1.69, 1.3, 7.05], "O50": [0.57, 3.09, 1.83], "O51": [8.92, 2.34, 10.09], "O52": [8.6, 4.95, 8.4], "O53": [5.81, 9.51, 2.21], "O54": [10.44, 4.52, 3.46], "O55": [5.61, 1.06, 6.58], "O56": [8.2, 3.13, 3.87], "O57": [7.76, 3.13, 6.46], "O58": [5.17, 9.98, 5.28], "O59": [2.89, 7.78, 8.69], "O60": [2.81, 4.63, 2.67], "O61": [3.76, 3.77, 0.11], "O62": [8.71, 7.18, 10.12], "O63": [7.9, 10.87, 6.22], "O64": [0.64, 3.85, 7.33], "O65": [8.39, 4.48, 0.94], "O66": [7.63, 10.67, 0.83], "O67": [3.2, 5.08, 7.87], "O68": [5.5, 3.97, 2.48], "O69": [1.29, 2.3, 9.73], "O70": [0.74, 8.18, -0.24], "O71": [4.92, 7.58, 6.72], "O72": [1.93, 5.6, 5.42], "O73": [5.42, 2.56, 4.56], "O74": [4.33, 7.06, 3.25], "O75": [9.32, 1.2, 2.35], "O76": [6.41, 3.8, 9.38], "O77": [3.05, 9.62, 2.83], "O78": [6.94, 1.99, 1.59], "O79": [3.31, 0.85, 4.36], "O80": [7.06, 1.18, 8.53], "O81": [4.19, 8.06, 0.6], "O82": [9.46, 1.14, 7.66], "O83": [2.98, 3.16, 5.77], "O84": [8.5, 10.0, 3.59], "O85": [2.47, 8.45, 5.41], "O86": [6.21, 6.28, 1.62], "O87": [0.34, 5.85, 1.19], "O88": [2.14, 10.47, 9.74], "O89": [10.05, 7.63, 4.68], "O90": [1.61, 6.89, 3.4], "O91": [10.93, 8.78, 1.91], "O92": [3.58, 1.74, 1.61], "O93": [5.32, 3.91, 7.24], "O94": [10.02, 11.2, 10.48], "O95": [4.12, 2.17, 8.88], "O96": [3.39, 10.0, 7.56], "O97": [0.5, 5.73, 9.14], "O98": [4.87, 10.58, 9.69], "O99": [1.16, 11.48, 2.37], "O100": [6.63, 0.63, 3.67], "O101": [5.1, 6.08, 9.18], "O102": [7.79, 7.94, 7.4], "O103": [0.53, 7.24, 7.24], "O104": [0.4, 9.88, 7.29], "O105": [7.31, 5.49, 3.72], "O106": [0.53, 1.77, 4.43], "O107": [8.49, 9.93, 8.92], "O108": [8.81, 7.24, 2.33], "O109": [9.52, 5.26, 5.68], "Li110": [4.69, 3.72, 5.64]}}, "gap_in_hse06_ev": 5.28, "gap_in_r2scan_ev": 4.16, "levels": [{"charges": "0/−1", "above_valence_edge_in_hse06_ev": 1.82, "below_conduction_edge_in_hse06_ev": 3.46, "above_valence_edge_in_r2scan_ev": 0.77, "notes_on_hse06": ["Here the spin changes on the atoms beside the Li, and hardly on the Li itself."]}, {"charges": "−1/−2", "above_valence_edge_in_hse06_ev": 1.72, "below_conduction_edge_in_hse06_ev": 3.56, "above_valence_edge_in_r2scan_ev": 0.88, "notes_on_hse06": ["Here the spin changes on the atoms beside the Li, and hardly on the Li itself."]}, {"charges": "0/−2", "above_valence_edge_in_hse06_ev": 1.77, "below_conduction_edge_in_hse06_ev": 3.51, "above_valence_edge_in_r2scan_ev": 0.82}], "vertical_levels": [{"from_charge": "−1", "to_charge": "−2", "above_valence_edge_in_hse06_ev": 3.87, "below_conduction_edge_in_hse06_ev": 1.4}, {"from_charge": "−2", "to_charge": "−1", "above_valence_edge_in_hse06_ev": 0.2, "below_conduction_edge_in_hse06_ev": 5.07}], "states_in_hse06": [{"charge": "0", "unpaired_electrons": 0, "carriers": "on or beside the defect", "lowest_of_the_charges_tried_at_fermi_levels": "below 1.77 eV", "formation_energy_in_r2scan_ev": 6.75, "bonds_of_the_added_Li": "O at 1.84, O at 1.99, O at 2.03, O at 2.06 Å", "new_bonds_between_anions": ["O44–O93 at 1.43 Å"], "other_minima": [{"uncorrected_energy_over_this_in_hse06_ev": -0.32, "unpaired_electrons": 0, "carriers": "some trapped elsewhere in the film"}, {"uncorrected_energy_over_this_in_hse06_ev": 0.68, "unpaired_electrons": 2}], "unpaired_electrons_tried_in_either_method": [0, 2], "starts": {"HSE06": 4, "r²SCAN": 20}, "largest_force_ev_per_angstrom": 0.028, "relaxed_positions_of_atoms_that_moved_over_0.15_angstrom": {"Al1": [9.52, 5.47, 10.02], "Al2": [4.62, 4.25, 9.34], "Al3": [6.19, 9.76, 0.39], "Al4": [5.26, 1.14, 8.25], "Al5": [2.48, 4.37, 6.63], "Al6": [8.87, 9.83, 7.23], "Al8": [6.78, 7.41, 6.3], "Al9": [5.62, 5.83, 3.24], "Al11": [1.68, 10.61, 7.9], "Al12": [3.55, 9.34, 9.25], "Al13": [1.31, 7.27, 8.86], "Al14": [1.84, 1.71, 5.37], "Al15": [7.88, 1.53, 6.85], "Al19": [4.05, 3.36, 2.38], "Al20": [4.17, 6.43, 7.74], "Al21": [2.78, 0.36, 2.71], "Al33": [7.66, 0.48, 2.0], "Al35": [10.27, 5.26, 7.4], "Al36": [6.96, 10.2, 4.76], "Al37": [3.02, 2.49, 10.38], "Al39": [4.71, 0.86, 4.94], "Al41": [7.31, 4.45, 7.74], "O44": [4.58, 5.77, 4.9], "O47": [0.68, 9.82, 4.53], "O48": [7.02, 5.67, 6.48], "O52": [8.82, 4.87, 8.46], "O53": [5.76, 9.57, 2.07], "O55": [5.14, 1.42, 6.53], "O57": [7.52, 3.23, 6.44], "O58": [5.13, 10.12, 5.25], "O59": [3.02, 7.64, 8.56], "O60": [2.82, 4.58, 2.93], "O61": [3.9, 3.77, 0.55], "O64": [0.89, 3.87, 7.37], "O66": [7.58, 10.75, 0.7], "O67": [3.38, 4.81, 8.13], "O68": [5.61, 4.16, 2.67], "O71": [5.07, 7.76, 6.79], "O73": [4.91, 2.32, 3.94], "O74": [4.26, 7.05, 3.06], "O76": [6.42, 3.85, 9.17], "O78": [6.85, 2.1, 1.49], "O79": [2.97, 0.63, 4.46], "O80": [7.03, 1.18, 8.36], "O82": [9.45, 1.41, 7.7], "O83": [2.84, 3.05, 5.61], "O89": [9.93, 7.51, 4.78], "O92": [3.5, 1.66, 1.74], "O93": [4.42, 5.19, 6.19], "O95": [4.23, 2.34, 9.1], "O96": [3.24, 9.93, 7.45], "O97": [0.65, 5.71, 9.2], "O98": [4.85, 10.61, 9.49], "O100": [6.81, 0.72, 3.57], "O102": [7.98, 8.2, 7.35], "O104": [0.27, 9.78, 7.18], "O105": [7.36, 5.7, 3.8], "O106": [0.3, 1.67, 4.5], "O109": [9.52, 5.13, 5.78], "Li110": [4.67, 3.24, 5.68]}}, {"charge": "−1", "unpaired_electrons": 1, "carriers": "on or beside the defect", "formation_energy_in_r2scan_ev": 7.52, "correction_included_in_hse06_ev": 0.32, "bonds_of_the_added_Li": "O at 1.83, O at 1.84, O at 1.86, O at 2.02 Å", "atoms_with_most_spin": [{"atom": "O93", "spin": 0.83, "from_the_added_atom_angstrom": 2.0, "bonds": "Al at 1.88, Al at 1.89, Li at 2.02 Å"}], "other_minima": [{"uncorrected_energy_over_this_in_hse06_ev": 0.34, "unpaired_electrons": 1}], "unpaired_electrons_tried_in_either_method": [1], "starts": {"HSE06": 3, "r²SCAN": 17}, "largest_force_ev_per_angstrom": 0.031, "relaxed_positions_of_atoms_that_moved_over_0.15_angstrom": {"Al19": [4.02, 3.51, 1.98], "O68": [5.61, 4.11, 2.38], "O73": [5.13, 2.43, 4.11], "O79": [3.19, 0.7, 4.4], "O83": [2.86, 3.1, 5.65], "Li110": [4.63, 3.62, 5.41]}}, {"charge": "−2", "unpaired_electrons": 0, "lowest_of_the_charges_tried_at_fermi_levels": "above 1.77 eV", "formation_energy_in_r2scan_ev": 8.4, "correction_included_in_hse06_ev": 0.89, "bonds_of_the_added_Li": "O at 1.82, O at 1.84, O at 1.90 Å", "other_minima": [{"uncorrected_energy_over_this_in_hse06_ev": 0.11, "unpaired_electrons": 0}, {"uncorrected_energy_over_this_in_hse06_ev": 0.38, "unpaired_electrons": 0}], "unpaired_electrons_tried_in_either_method": [0], "starts": {"HSE06": 3, "r²SCAN": 11}, "largest_force_ev_per_angstrom": 0.019, "relaxed_positions_of_atoms_that_moved_over_0.15_angstrom": {"Al1": [9.52, 5.53, 9.98], "Al2": [4.61, 4.26, 9.34], "Al3": [6.2, 9.78, 0.42], "Al4": [5.28, 1.16, 8.18], "Al5": [2.56, 4.38, 6.68], "Al6": [8.86, 9.88, 7.32], "Al8": [6.79, 7.33, 6.4], "Al9": [5.69, 5.76, 3.31], "Al11": [1.7, 10.65, 7.92], "Al13": [1.4, 7.32, 8.88], "Al15": [7.75, 1.58, 6.87], "Al19": [4.11, 3.34, 2.25], "Al20": [4.58, 6.66, 8.08], "Al21": [2.79, 0.36, 2.72], "Al28": [7.71, 8.07, 8.96], "Al31": [0.46, 5.95, 4.75], "Al35": [10.34, 5.3, 7.4], "Al39": [4.96, 0.9, 4.78], "Al40": [5.41, 7.01, 0.4], "Al41": [7.24, 4.82, 7.75], "O44": [4.69, 5.24, 4.66], "O47": [0.67, 9.85, 4.55], "O48": [7.08, 5.62, 6.14], "O52": [8.87, 4.95, 8.4], "O53": [5.78, 9.71, 2.14], "O55": [5.46, 1.37, 6.42], "O57": [7.6, 3.31, 6.52], "O59": [3.13, 7.76, 8.65], "O60": [2.84, 4.52, 2.8], "O61": [3.78, 3.63, 0.44], "O64": [1.02, 3.89, 7.47], "O67": [3.92, 4.95, 7.72], "O68": [5.71, 4.16, 2.37], "O71": [4.99, 7.76, 6.68], "O72": [2.07, 5.59, 5.52], "O73": [4.96, 2.42, 3.8], "O76": [6.4, 3.95, 9.17], "O79": [3.11, 0.71, 4.43], "O81": [4.15, 8.28, 0.64], "O82": [9.42, 1.32, 7.68], "O86": [6.34, 6.55, 1.75], "O89": [10.02, 7.5, 4.73], "O91": [11.05, 8.72, 1.84], "O92": [3.56, 1.55, 1.66], "O93": [6.53, 6.6, 8.21], "O95": [4.18, 2.33, 8.94], "O97": [0.73, 5.75, 9.22], "O98": [4.87, 10.68, 9.52], "O101": [4.67, 6.03, 9.78], "O102": [8.13, 8.24, 7.2], "O103": [0.69, 7.19, 7.26], "O104": [0.27, 9.81, 7.25], "O105": [7.51, 5.57, 3.69], "O107": [8.34, 9.87, 8.96], "O109": [9.67, 5.1, 5.76], "Li110": [4.71, 3.54, 5.31]}}]}